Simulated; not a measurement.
{"material": "amorphous SiO₂/largely crystalline HfO₂ with an oxide layer of 50% P and 50% W", "family": "dipole layers between amorphous silica and largely crystalline hafnia", "design": {"dopant": "W", "codopant": "P", "share": 50}, "added_cations_1e14_per_cm2": {"P": 3.63, "W": 3.63}, "method": "Learned potentials made this structure. NEP89 quenched the two films, and PET-MAD relaxed them, and then, with every mass set to 25 u, melted the middle of the stack at 5000 K, held it at 3200 K for 4.5 ps, cooled it to 1400 K in 9 ps and then to 100 K, and relaxed it. r²SCAN at 500 eV (PAW, Γ point, dipole correction) then relaxed it for up to 12 steps, towards 0.12 eV/Å. Atoms tagged 0 stayed where the potentials put them, and those tagged 2 moved as one body. The undoped stacks' and crystalline oxides' values were calculated beforehand in the DFT code, with the same PAW files. A threshold shift is the vacuum step of a blank, which is the same stack with a layer of HfO₂, less this stack's. In trials with P alone, no chain of bonds joined the silica to the hafnia in 3 of 16 cells. The shift of such a cell is that of two separate faces with the oxide between them, and not of a bonded gate stack.", "check_against_measurements": "This method missed its check: for six elements, differences between mean shifts were 0.32 V off, where 0.25 was allowed and predicting no change gives 0.44. That supports a large change's direction, and not its size. The other quantities are unchecked. No measured shift was compared for P. No measured shift was compared for W.", "limits": "There is no silicon channel, gate metal or fixed charge, and the layer was put at the interface by hand. The potentials have no explicit long-range electrostatics. PET-MAD's energies favour large dipoles more than r²SCAN's do, so it probably exaggerates differences between layers. The slab's free faces can set its gap. The melt's height is fixed by an assumed volume for each oxide, which the added thickness mostly repeats.", "note": "This is one small glass. Its step scatters from glass to glass by 0.6 to 1.2 V, depending on the layer, so only the mean of many is a prediction. A state's shares are as the DFT code divides it among the atoms, and another division would give other shares.", "zero_of_the_shifts": "The blank only adds HfO₂ to HfO₂, which should shift nothing, yet its vacuum step lies 0.26 ± 0.05 V from that of the stack with no layer, for an unknown cause. So the zero of these shifts is unsure by about that much, and those from the blank were mostly more negative than the measured ones.", "threshold_shift_of_all_cells_V": {"mean": -0.335, "standard_error": 0.097, "cells": 124, "mean_from_the_stack_with_no_layer": -0.058}, "r2SCAN": {"vacuum_step_hafnia_less_silica_eV": -1.767, "slab_gap_eV": 2.543, "highest_filled_state_shares": {"O": 0.96, "Si": 0.0, "Hf": 0.04, "P": 0.0, "W": 0.0}, "lowest_empty_state_shares": {"O": 0.39, "Si": 0.01, "Hf": 0.03, "P": 0.01, "W": 0.57}, "threshold_shift_V": 0.429, "largest_force_left_eV_per_angstrom": 0.104, "dopants": {"P": {"effective_coordination_number": 3.92, "oxygen_bond_angstrom": 1.529, "share_of_its_oxygens_on_Si": 0.07, "share_of_its_oxygens_on_Hf": 0.57}, "W": {"effective_coordination_number": 4.43, "oxygen_bond_angstrom": 1.83, "share_of_its_oxygens_on_Si": 0.22, "share_of_its_oxygens_on_Hf": 0.33}}, "Si_O_Si_bridges": 46, "oxygens_on_one_Si": 5, "O_O_bonds": 0}, "structure_from_the_learned_potentials": {"cell_angstrom": [10.5, 10.5, 31.0], "elements": "O Si O O O O Si O O O Si O O O Si O O Si O Si O Si O O O Si O Si Si O Si Si O O O O Si O O O O O Si O O O O O Si Si Si Si O O O O O O O O Si O O Si Si Si O O Si O Si O Hf O O O Hf Hf Hf O O O Hf Hf O O O Hf Hf O O Hf O O O O Hf O O Hf Hf Hf O O O O O O Hf O Hf O O O O O Hf O Hf Hf O Hf O Hf O O O O O O Hf O Hf O O O O O Hf Hf O O O O P O O O O W O W P P O O O O O O O O O O O O O P O W O O W O", "tags": "101011110110010110111010100010111101110000100001001010100100000101101100222222211122122112121111122112221122211121212121212121212211221212111211111111111111111111111111111111", "positions_angstrom": [[7.288, 1.697, 13.424], [9.276, 6.598, 8.968], [1.089, 10.095, 9.938], [2.996, 5.014, 5.251], [8.068, 2.471, 11.029], [8.083, 8.243, 12.703], [10.03, 4.685, 12.604], [8.516, 9.467, 15.115], [1.563, 6.036, 6.982], [8.58, 6.567, 10.448], [0.035, 0.32, 10.939], [9.256, 2.443, 7.535], [2.486, 1.594, 8.975], [6.278, 9.805, 13.71], [8.118, 1.306, 7.424], [0.222, 10.066, 12.394], [4.022, 5.013, 12.26], [5.619, 5.34, 8.522], [3.074, 0.505, 11.366], [2.584, 0.238, 9.862], [9.139, 3.458, 13.243], [3.418, 9.474, 7.505], [2.542, 2.625, 12.959], [8.483, 7.932, 8.449], [4.748, 1.272, 13.165], [4.455, 5.193, 5.954], [5.246, 6.572, 5.591], [1.819, 4.564, 6.318], [6.192, 0.655, 12.857], [4.248, 5.209, 7.611], [3.202, 1.215, 12.792], [0.775, 3.416, 10.416], [1.06, 4.846, 13.117], [10.112, 4.384, 11.012], [0.328, 7.123, 8.914], [6.421, 6.449, 12.049], [7.403, 8.729, 14.083], [2.17, 3.986, 10.968], [0.644, 3.569, 8.822], [4.739, 2.2, 7.668], [10.146, 8.079, 6.54], [4.772, 8.794, 6.929], [8.014, 6.786, 11.952], [6.522, 4.073, 8.002], [7.016, 1.912, 6.39], [3.622, 9.763, 9.107], [6.17, 6.789, 8.049], [6.476, 0.413, 11.264], [5.922, 2.996, 6.912], [5.887, 7.631, 6.676], [7.696, 1.045, 10.38], [8.675, 8.676, 7.024], [0.441, 1.889, 10.958], [8.685, 10.321, 7.072], [9.014, 0.091, 10.468], [0.257, 4.085, 6.215], [2.465, 3.141, 6.839], [8.988, 5.884, 12.858], [2.119, 8.528, 7.358], [7.323, 1.287, 8.839], [10.026, 3.853, 7.668], [3.101, 0.407, 6.772], [5.366, 3.873, 5.652], [5.529, 5.121, 11.711], [0.922, 7.451, 7.421], [7.759, 2.977, 12.544], [6.471, 3.953, 12.368], [9.201, 5.213, 8.069], [2.566, 4.239, 12.6], [5.43, 5.136, 10.088], [3.167, 1.871, 7.52], [7.318, 8.254, 6.186], [9.757, 2.442, 24.22], [8.402, 9.445, 25.68], [3.151, 5.941, 25.69], [8.401, 5.941, 25.682], [9.77, 5.94, 24.213], [7.1, 4.189, 25.319], [9.769, 9.443, 24.211], [5.196, 6.288, 18.106], [9.181, 4.622, 17.387], [7.117, 9.846, 21.697], [1.855, 7.691, 25.32], [7.106, 7.692, 25.311], [9.216, 8.068, 19.887], [8.343, 0.705, 23.73], [5.952, 2.444, 25.748], [8.539, 4.301, 21.558], [8.207, 7.88, 21.584], [3.093, 4.184, 23.739], [2.807, 2.13, 15.851], [1.847, 0.693, 25.327], [0.743, 5.558, 18.221], [7.226, 3.237, 17.848], [6.67, 4.378, 21.231], [4.61, 6.139, 15.47], [6.45, 1.449, 18.365], [0.699, 2.442, 25.749], [5.622, 4.189, 23.935], [0.89, 7.215, 17.003], [0.363, 9.116, 20.061], [4.517, 5.942, 24.217], [0.374, 4.189, 23.937], [5.962, 5.947, 25.74], [7.141, 1.465, 20.294], [7.016, 5.445, 16.51], [3.106, 7.694, 23.736], [5.621, 0.696, 23.935], [4.505, 2.443, 24.226], [6.465, 7.222, 21.1], [1.373, 1.747, 19.559], [7.414, 0.128, 17.365], [5.963, 9.44, 25.741], [9.876, 9.762, 17.859], [5.632, 7.693, 23.923], [4.261, 4.313, 19.869], [7.1, 0.694, 25.319], [4.99, 0.236, 19.352], [4.517, 9.443, 24.219], [8.699, 0.697, 21.515], [3.143, 2.444, 25.708], [3.33, 7.758, 21.628], [8.344, 4.183, 23.731], [3.484, 3.832, 21.538], [0.71, 5.945, 25.744], [4.346, 9.471, 22.074], [3.151, 9.445, 25.691], [4.62, 2.246, 22.017], [0.373, 0.696, 23.936], [3.092, 0.705, 23.741], [3.478, 9.382, 18.683], [9.228, 6.076, 22.077], [1.848, 4.189, 25.326], [8.394, 2.444, 25.699], [2.225, 10.431, 19.939], [0.384, 7.692, 23.927], [0.425, 3.01, 18.171], [8.357, 7.694, 23.726], [5.47, 0.457, 21.344], [5.683, 5.719, 20.101], [1.824, 2.942, 20.984], [0.709, 9.439, 25.743], [1.478, 7.979, 21.219], [9.699, 9.465, 22.036], [3.6, 2.701, 17.058], [6.665, 7.68, 15.068], [9.497, 7.5, 16.637], [2.421, 0.238, 13.912], [4.986, 2.098, 17.042], [5.712, 7.202, 16.689], [2.438, 8.11, 12.7], [8.541, 9.107, 16.94], [10.316, 4.366, 18.472], [3.364, 5.258, 15.564], [10.2, 0.664, 20.114], [7.441, 5.442, 18.988], [7.156, 8.073, 17.636], [4.562, 8.578, 16.978], [3.109, 4.433, 14.377], [4.033, 7.869, 19.776], [2.208, 6.165, 15.951], [2.956, 2.44, 18.386], [9.345, 2.501, 22.092], [4.086, 5.875, 21.973], [9.735, 4.316, 19.866], [2.305, 0.124, 17.388], [3.622, 4.263, 16.805], [7.619, 4.709, 17.674], [1.602, 8.314, 18.436], [1.141, 8.856, 13.509], [0.187, 1.087, 15.746], [0.078, 7.583, 13.894], [1.768, 0.484, 15.73], [1.458, 9.066, 15.482]]}, "structure_after_r2SCAN": {"cell_angstrom": [10.5, 10.5, 31.0], "elements": "O Si O O O O Si O O O Si O O O Si O O Si O Si O Si O O O Si O Si Si O Si Si O O O O Si O O O O O Si O O O O O Si Si Si Si O O O O O O O O Si O O Si Si Si O O Si O Si O Hf O O O Hf Hf Hf O O O Hf Hf O O O Hf Hf O O Hf O O O O Hf O O Hf Hf Hf O O O O O O Hf O Hf O O O O O Hf O Hf Hf O Hf O Hf O O O O O O Hf O Hf O O O O O Hf Hf O O O O P O O O O W O W P P O O O O O O O O O O O O O P O W O O W O", "tags": "101011110110010110111010100010111101110000100001001010100100000101101100222222211122122112121111122112221122211121212121212121212211221212111211111111111111111111111111111111", "positions_angstrom": [[7.387, 1.779, 13.413], [9.276, 6.598, 8.968], [1.135, 10.124, 10.013], [2.996, 5.014, 5.251], [8.108, 2.543, 11.001], [8.185, 8.33, 12.684], [10.109, 4.771, 12.59], [8.701, 9.59, 15.09], [1.563, 6.036, 6.982], [8.598, 6.582, 10.451], [0.088, 0.388, 10.986], [9.256, 2.443, 7.535], [2.486, 1.594, 8.975], [6.416, 9.897, 13.758], [8.118, 1.306, 7.424], [0.275, 10.16, 12.455], [4.086, 5.106, 12.242], [5.619, 5.34, 8.522], [3.16, 0.601, 11.359], [2.624, 0.262, 9.881], [9.207, 3.55, 13.214], [3.418, 9.474, 7.505], [2.693, 2.743, 12.985], [8.483, 7.932, 8.449], [4.848, 1.33, 13.178], [4.455, 5.193, 5.954], [5.246, 6.572, 5.591], [1.819, 4.564, 6.318], [6.294, 0.723, 12.875], [4.248, 5.209, 7.611], [3.308, 1.313, 12.781], [0.825, 3.464, 10.414], [1.145, 4.922, 13.089], [10.182, 4.461, 11.001], [0.328, 7.123, 8.914], [6.485, 6.525, 12.072], [7.569, 8.837, 14.086], [2.233, 4.031, 10.942], [0.644, 3.569, 8.822], [4.739, 2.2, 7.668], [10.146, 8.079, 6.54], [4.772, 8.794, 6.929], [8.079, 6.857, 11.96], [6.522, 4.073, 8.002], [7.016, 1.912, 6.39], [3.622, 9.763, 9.107], [6.17, 6.789, 8.049], [6.552, 0.458, 11.288], [5.922, 2.996, 6.912], [5.887, 7.631, 6.676], [7.743, 1.1, 10.378], [8.675, 8.676, 7.024], [0.502, 1.955, 11.008], [8.685, 10.321, 7.072], [9.076, 0.17, 10.483], [0.257, 4.085, 6.215], [2.465, 3.141, 6.839], [9.094, 5.991, 12.86], [2.119, 8.528, 7.358], [7.323, 1.287, 8.839], [10.026, 3.853, 7.668], [3.101, 0.407, 6.772], [5.366, 3.873, 5.652], [5.6, 5.198, 11.711], [0.922, 7.451, 7.421], [7.83, 3.058, 12.521], [6.536, 4.027, 12.366], [9.201, 5.213, 8.069], [2.642, 4.333, 12.565], [5.485, 5.178, 10.095], [3.167, 1.871, 7.52], [7.318, 8.254, 6.186], [10.044, 2.758, 24.276], [8.689, 9.762, 25.737], [3.438, 6.258, 25.746], [8.688, 6.257, 25.738], [10.057, 6.257, 24.269], [7.387, 4.505, 25.375], [10.056, 9.759, 24.268], [5.38, 6.485, 18.138], [9.371, 4.805, 17.423], [7.407, 10.145, 21.769], [2.142, 8.008, 25.376], [7.394, 8.008, 25.368], [9.493, 8.355, 19.943], [8.63, 1.022, 23.786], [6.239, 2.76, 25.804], [8.801, 4.61, 21.631], [8.482, 8.187, 21.641], [3.38, 4.5, 23.795], [3.032, 2.27, 15.832], [2.134, 1.01, 25.383], [0.884, 5.859, 18.294], [7.397, 3.451, 17.897], [6.936, 4.7, 21.3], [4.755, 6.327, 15.481], [6.704, 1.628, 18.375], [0.986, 2.758, 25.806], [5.909, 4.506, 23.991], [1.098, 7.491, 17.042], [0.649, 9.383, 20.114], [4.804, 6.258, 24.274], [0.661, 4.506, 23.993], [6.249, 6.263, 25.796], [7.408, 1.714, 20.304], [7.185, 5.613, 16.529], [3.393, 8.01, 23.792], [5.908, 1.012, 23.992], [4.792, 2.759, 24.283], [6.759, 7.526, 21.117], [1.638, 2.021, 19.597], [7.676, 0.289, 17.416], [6.25, 9.757, 25.798], [10.135, 9.9, 17.782], [5.919, 8.01, 23.98], [4.516, 4.597, 19.926], [7.387, 1.011, 25.375], [5.247, 0.475, 19.399], [4.804, 9.76, 24.276], [8.984, 1.002, 21.54], [3.43, 2.761, 25.764], [3.614, 8.059, 21.691], [8.631, 4.499, 23.787], [3.766, 4.118, 21.594], [0.997, 6.262, 25.8], [4.633, 9.773, 22.123], [3.438, 9.761, 25.748], [4.912, 2.544, 22.065], [0.66, 1.012, 23.992], [3.379, 1.022, 23.797], [3.747, 9.602, 18.704], [9.51, 6.381, 22.13], [2.136, 4.505, 25.382], [8.681, 2.76, 25.755], [2.488, 10.696, 19.942], [0.671, 8.009, 23.983], [0.684, 3.301, 18.233], [8.644, 8.01, 23.782], [5.753, 0.749, 21.383], [5.931, 6.022, 20.148], [2.125, 3.201, 21.016], [0.996, 9.755, 25.799], [1.766, 8.267, 21.287], [9.992, 9.78, 22.085], [3.849, 2.832, 17.025], [6.866, 7.781, 15.079], [9.676, 7.625, 16.663], [2.521, 0.354, 13.904], [5.224, 2.203, 17.026], [5.897, 7.36, 16.697], [2.546, 8.243, 12.688], [8.756, 9.248, 16.924], [10.513, 4.632, 18.517], [3.521, 5.422, 15.591], [10.455, 0.933, 20.112], [7.647, 5.684, 19.0], [7.34, 8.239, 17.633], [4.759, 8.763, 16.989], [3.194, 4.639, 14.397], [4.31, 8.127, 19.831], [2.386, 6.31, 16.082], [3.206, 2.596, 18.362], [9.611, 2.796, 22.144], [4.383, 6.181, 22.023], [9.914, 4.564, 19.904], [2.494, 0.272, 17.383], [3.901, 4.39, 16.775], [7.809, 4.913, 17.706], [1.872, 8.528, 18.492], [1.261, 8.967, 13.533], [0.384, 1.28, 15.761], [0.223, 7.671, 13.921], [1.952, 0.649, 15.74], [1.599, 9.208, 15.502]]}, "run_times": ["melt and quench of 2 cells with the learned potential PET-MAD, 64 runs (174 atoms): 2,220 to 6,675 s each on 4 vCPUs (AMD EPYC, Intel Xeon).", "r²SCAN relaxation, 128 runs (174 atoms): 137 to 687 s each on 16 vCPUs (AMD EPYC, Intel Xeon).", "HSE06 single point, 4 runs (174 atoms): 412 to 804 s each on 16 vCPUs (AMD EPYC, Intel Xeon)."]}